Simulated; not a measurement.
{"formula": "La8RuAu2", "space_group": "C2/m", "property": "plasma frequency and Fermi velocity", "method": {"name": "r²SCAN", "program": "The DFT code and BoltzTraP2 26.3.1", "known_error": "In our tests on 28 metals, its plasma frequencies missed the measured ones by 13% in the median and were mostly too high, most of all in the magnets Fe and FeSn, at 1.7 and 2.6 times the measured."}, "notes": ["BoltzTraP2 interpolated the bands from 3597 irreducible k-points. The sums over the Fermi surface are at 300 K, without spin–orbit coupling. The plasma frequency is Drude's, unscreened. All electrons are taken to have one mean free path λ, which isn't calculated. Correlations that make electrons heavier are left out."], "structure": {"cell": {"a": 18.688, "b": 4.865, "c": 7.558, "beta": 91.53}, "sites": [["La", "4i", 0.0904, 0, 0.4737], ["La", "4i", 0.1444, 0, 0.9931], ["La", "4i", 0.2827, 0, 0.6719], ["La", "4i", 0.4875, 0, 0.2245], ["Ru", "2a", 0, 0, 0], ["Au", "4i", 0.3183, 0, 0.2678]], "relaxed_in": "r²SCAN", "starting_structure": "a calculated one from the Alexandria database"}, "values": {"plasma_frequency_eV": 2.35, "rms_fermi_velocity_1e5_m_per_s": 2.66, "resistivity_times_mean_free_path_1e-16_ohm_m2": 26.0, "lowest_plasma_frequency_eV": 1.83, "highest_plasma_frequency_eV": 2.61, "resistivity_times_mean_free_path_along_best_axis_1e-16_ohm_m2": 20.6, "resistivity_times_mean_free_path_along_worst_axis_1e-16_ohm_m2": 39.9}, "ground_state": {"method": "r²SCAN", "program": "dft", "energy_above_hull_meV_per_atom": 53, "magnetic_order": "none"}, "notes_on_the_results": {"notes": ["The plasma frequency is 2.61 eV at 27° from c, 2.52 along b and 1.83 at 7° from [101], with a root mean square of 2.35. On their own k-mesh, these sums have 0.93 states per eV and atom at the Fermi level.", "The resistivity times λ is 20.6 × 10⁻¹⁶ Ω m² at 27° from c, 23.9 along b and 39.9 at 6° from [101], with a harmonic mean of 26.0."]}, "run_times": {"this_property": ["r²SCAN single point with band energies, 11 runs (11 atoms, 162 k-points): from 19 s (bands at 69 k-points) to 93 s (bands at 1,274 k-points) on 16 vCPUs (AMD EPYC), summing to 8.8 min.", "BoltzTraP2, band interpolation and Boltzmann transport, 4 runs (11 atoms, 9 bands): from 2 s (69 irreducible k-points) to 9 s (1,274 irreducible k-points) on 4 vCPUs (AMD EPYC), summing to 16 s.", "BoltzTraP2, band interpolation and Boltzmann transport (11 atoms, 9 bands, 3,597 irreducible k-points): 37 s on 32 vCPUs (AMD EPYC).", "Together these used 2.7 vCPU-hours."]}}